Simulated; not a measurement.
{"formula": "CsAgBr6", "space_group": "P-1", "property": "refractive index and optical absorption", "method": {"name": "r²SCAN+rVV10 by independent particles, moved to HSE06's gap, without excitons, local fields, phonons or spin–orbit coupling", "program": "dft", "known_error": "In our tests on 54 crystals with direct gaps over 1.2 eV, it missed the refractive index measured below the gap by 3% on average, while Abbe numbers were about a quarter too high, and absorption near the edge was often only half the measured."}, "notes": ["The onsets share the error of HSE06's gap. In our tests on 80 compounds of Cu or Ag, HSE06 missed the measured gap by 0.35 eV on average, and was usually too narrow.", "Coordinates of k are in the reciprocal axes of the conventional cell.", "The remaining notes are on the crystal's structure and ground state.", "r²SCAN+rVV10 puts Cu's and Ag's filled d levels too high, so such a compound's gap is typically 1 to 2 eV too narrow, and can close."], "caution": "Some of these results are doubtful; see the notes after them.", "structure": {"cell": {"a": 6.073, "b": 6.944, "c": 7.036, "alpha": 96.92, "beta": 108.57, "gamma": 108.27}, "sites": [["Cs", "1a", 0, 0, 0], ["Ag", "1g", 1, 0.5, 0.5], ["Br", "2i", -0.2519, 0.3941, 0.715], ["Br", "2i", 0.2172, 0.1217, 0.554], ["Br", "2i", 0.3494, 0.7097, 0.8294]], "relaxed_in": "r²SCAN+rVV10", "starting_structure": "a calculated one from the Alexandria database"}, "values": {"refractive_index_at_long_wavelengths": 2.84, "electronic_permittivity": 8.09, "refractive_index_at_589_nm": 2.14, "refractive_index_at_589_nm_by_polarisation": {"at 24° from c": 1.59, "at 21° from b": 1.73, "at 58° from a": 3.3}, "birefringence_at_long_wavelengths": 1.871, "birefringence_at_589_nm": 1.706, "abbe_number": null, "onset_of_direct_absorption_at_1_per_μm_eV": 1.06, "onset_above_band_gap_eV": 0.2, "onset_of_direct_absorption_at_10_per_μm_eV": 1.36, "direct_absorption_at_589_nm_per_μm": 21, "efficiency_of_an_ideal_solar_cell_0.5_μm_thick_by_direct_absorption_percent": 23.8}, "ground_state": {"method": "r²SCAN+rVV10", "program": "dft", "energy_above_hull_meV_per_atom": 56, "magnetic_order": "none"}, "notes_on_the_results": {"notes": ["Every transition is moved up by 0.52 eV, which makes the least direct gap 1.03 eV, as in HSE06. The band gap in HSE06 is 0.86 eV, and without phonons nothing is absorbed between the two.", "The transition across r²SCAN+rVV10's least direct gap, at a point near k = (0.2, 0.05, −0.48), is weak: its Kane energy 2|p|²/m is 0.07 eV, as a mean over polarisations. The first transition at that point whose mean Kane energy is 1 eV or more lies 1.99 eV higher.", "Some polarisation reaches 1 per μm at 1.04 eV, and at 1.35 eV all of them do, a spread of 0.31 eV. The first polarisation lies at 21° from a and the last at 16° from b, 61° apart.", "Up to 8 eV, the mean ε₂, smoothed by 0.1 eV, has peaks of 11 at 1.6 eV and 14 at 3.2 eV.", "Light of 589 nm lies above the direct gap, so the index there is the real part of a complex one, which we haven't tested and which can change fast with the wavelength. The mean index rises by 0.1824 from 656 to 486 nm, for an Abbe number of 6.3, which doesn't count, since the crystal absorbs at or near those wavelengths.", "Sunlight (AM1.5G) offers 52.1 mA/cm² above the band gap of 0.86 eV, of which a film 500 nm thick on a mirror, with no reflection at its front, absorbs 45.0 by direct transitions. With only the radiative loss of a perfect absorber with that gap, a film's efficiency would be 23.8%. That is as uncertain as the absorption near the edge.", "The shift exceeds the gap that it corrects, so the strength of the absorption near the edge is uncertain. Local fields, which are strong in a molecule or a molecular ion, would lower the index most along its bonds, and can halve the birefringence."]}, "run_times": {"this_property": ["HSE06 single point with band energies (8 atoms, 72 k-points, bands at 9 k-points): 30 s on 32 vCPUs (Intel Xeon).", "HSE06 single point (8 atoms, 72 k-points): 16 s on 32 vCPUs (Intel Xeon).", "r²SCAN+rVV10 single point with independent-particle optics (8 atoms, 150 k-points, 81 bands, k·p interpolation between the k-points): 12 s on 16 vCPUs (AMD EPYC).", "r²SCAN+rVV10 single point with independent-particle optics (8 atoms, 150 k-points, 1 k-point for the optics, 14 empty bands): 15 s on 16 vCPUs (Intel Xeon).", "Together these used 32 vCPU-minutes."]}}